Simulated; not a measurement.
{"formula": "Li4Sr3Ge2N6", "space_group": "C2/m", "property": "infrared spectrum", "method": {"name": "r²SCAN, from the harmonic vibrations at Γ and the Born charges", "program": "dft", "known_error": "In our tests of r²SCAN on 200 measured infrared and Raman lines of 41 crystals, half of the frequencies were within 1.6% and nine in ten within 7%, soft ones worst, but no intensity was compared with a measurement."}, "notes": ["By symmetry, the optical modes are 11Ag + 10Bg, seen in Raman spectra alone; and 9Au + 12Bu, seen in infrared spectra alone.", "The lines are at their harmonic, transverse frequencies. Stability away from Γ wasn't calculated. Only some are described one by one, mostly the strongest. Intensities are areas, averaged over directions and for a mole of the formula as it's written. A relative one has the largest as 100, and is null where symmetry forbids the line. Brackets give the direction of the field that is absorbed. Only the main shares of the kinetic energy are given. A line with no motion named may still stretch bonds.", "The remaining notes are on the crystal's structure and ground state.", "The gap in r²SCAN is typically 20 to 30% too narrow, by our tests."], "values": {"infrared_active_lines": 21, "strongest_line_cm-1": 688, "its_intensity_km_per_mol": 2318, "total_intensity_km_per_mol": 12369, "highest_polar_longitudinal_frequency_cm-1": 787, "lines": [{"frequency_cm-1": 49, "symmetry": "Bu (⊥ b)", "relative_intensity": 3, "raman_active": false, "kinetic_energy": "Sr 80%"}, {"frequency_cm-1": 351, "symmetry": "Au (∥ b)", "relative_intensity": 28, "raman_active": false, "kinetic_energy": "N 56%, Li 43%"}, {"frequency_cm-1": 371, "symmetry": "Bu (⊥ b)", "relative_intensity": 73, "raman_active": false, "kinetic_energy": "N 66%, Li 17%", "motion": "bends Ge₂N₆ groups"}, {"frequency_cm-1": 395, "symmetry": "Bu (⊥ b)", "relative_intensity": 50, "raman_active": false, "kinetic_energy": "Li 61%, N 34%"}, {"frequency_cm-1": 475, "symmetry": "Bu (⊥ b)", "relative_intensity": 32, "raman_active": false, "kinetic_energy": "N 59%, Li 29%", "motion": "stretches Ge–N"}, {"frequency_cm-1": 499, "symmetry": "Bu (⊥ b)", "relative_intensity": 31, "raman_active": false, "kinetic_energy": "Li 53%, N 37%"}, {"frequency_cm-1": 533, "symmetry": "Bu (⊥ b)", "relative_intensity": 59, "raman_active": false, "kinetic_energy": "N 65%, Li 21%", "motion": "stretches Ge–N"}, {"frequency_cm-1": 688, "symmetry": "Au (∥ b)", "relative_intensity": 100, "raman_active": false, "kinetic_energy": "N 81%", "motion": "stretches Ge–N antisymmetrically"}, {"frequency_cm-1": 715, "symmetry": "Bu (⊥ b)", "relative_intensity": 28, "raman_active": false, "kinetic_energy": "N 93%", "motion": "stretches Ge–N symmetrically"}, {"frequency_cm-1": 750, "symmetry": "Ag", "relative_intensity": null, "raman_active": true, "kinetic_energy": "N 94%", "motion": "stretches Ge–N symmetrically"}], "all_absorbing_lines_cm-1": [49, 93, 110, 122, 159, 181, 227, 251, 335, 351, 371, 386, 395, 431, 475, 480, 499, 533, 547, 688, 715], "their_relative_intensities": [3, 7, 22, 9, 19, 8, 3, 14, 21, 28, 73, 26, 50, 0, 32, 0, 31, 59, 0, 100, 28]}, "structure": {"cell": {"a": 6.142, "b": 9.992, "c": 6.307, "beta": 91.37}, "sites": [["Li", "8j", 0.1371, 0.3206, 0.8811], ["Sr", "2a", 0, 0, 0], ["Sr", "4h", 0, 0.1901, 0.5], ["Ge", "4i", 0.3881, 0, 0.6792], ["N", "4i", 0.3013, 0, 0.3695], ["N", "8j", 0.2038, 0.3441, 0.1982]], "relaxed_in": "r²SCAN", "starting_structure": "a measured one from the Crystallography Open Database"}, "ground_state": {"method": "r²SCAN", "program": "dft", "energy_above_hull_meV_per_atom": 0, "magnetic_order": "none"}, "notes_on_the_results": {"notes": ["The Born charges, as means over directions and each element's atoms, are 0.97 for Li, 2.47 for Sr, 2.52 for Ge and −2.72 for N."]}, "run_times": {"this_property": ["r²SCAN DFPT Γ-point phonons, permittivity and Born charges with their ground state (15 atoms, 72 k-points, 288-point k-mesh for the field's response in a reduced basis): 11 min on 16 vCPUs (Intel Xeon)."]}}